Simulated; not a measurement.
{"formula": "LaNiAuGa2", "space_group": "P4/nmm", "property": "Mössbauer parameters", "of": {"nucleus": "197Au"}, "method": {"name": "r²SCAN", "program": "dft", "known_error": "Those of linear gold(I) were 11 to 38% too small, and those of square-planar gold(III) up to 1.9 mm/s off, most of all where the measured one is near zero."}, "notes": ["Spin–orbit coupling is left out, which can move the gradients at and beside Au. In our tests it moved some heavy elements' by next to nothing, and Bi's in Bi₂Se₃ by over half.", "The line was fitted to shifts from −1.47 to +2.45 mm/s, so one outside that range may be further off."], "values": {"sites": {"Au": {"isomer_shift_mm_per_s": null, "quadrupole_splitting_mm_per_s": -0.49, "Vzz_1e21_V_per_m2": -4.64, "asymmetry": 0, "Vzz_axis": "along c"}}}, "structure": {"origin_choice": 2, "cell": {"a": 4.326, "c": 10.142}, "sites": [["La", "2c", 0.25, 0.25, 0.2628], ["Ni", "2c", 0.25, 0.25, 0.6159], ["Au", "2a", 0.75, 0.25, 0], ["Ga", "2b", 0.75, 0.25, 0.5], ["Ga", "2c", 0.25, 0.25, 0.8478]], "relaxed_in": "r²SCAN", "starting_structure": "a calculated one from the Open Quantum Materials Database"}, "ground_state": {"method": "r²SCAN", "program": "dft", "energy_above_hull_meV_per_atom": 43, "magnetic_order": "none"}, "notes_on_the_results": {"notes": ["The parameters are for atoms at rest. Velocities are for the γ ray of 77.3 keV. The splitting has the sign of eQVzz, for the ground level's tabulated quadrupole moment Q of +547 mb (Stone, IAEA, INDC(NDS)-0833, 2021).", "At Au the isomer shift comes out as +3.36 mm/s.", "At Au, a coarser mesh of k-points changes the quadrupole splitting by 0.05 mm/s.", "By Löwdin's projections in the DFT code, Au's d orbitals hold 9.59 electrons, and dxy + dx²−y² − (dxz + dyz)/2 − dz² is +0.03, with z along the axis of Vzz. These counts move charge from anions to cations, so they compare only between sites with like neighbours, and to about 0.03 electron. A positive imbalance makes Vzz more positive, but uneven p orbitals, which aren't counted, often outweigh it.", "The isomer shift is against a source in Pt, from the density at the nucleus by a straight line that is fitted to the measured shifts of 12 sites. It misses those by nearly a fifth of their range, so the shift isn't given as a value."]}, "run_times": {"this_property": ["r²SCAN single point with electric field gradients (10 atoms, 2,048 k-points): 83 s on 4 vCPUs (Intel Xeon).", "r²SCAN single point with electric field gradients on a coarser k-mesh as a check (10 atoms, 968 k-points): 40 s on 4 vCPUs (Intel Xeon).", "r²SCAN single point (10 atoms, 486 k-points): 37 s on 4 vCPUs (AMD EPYC).", "Together these used 11 vCPU-minutes."]}}